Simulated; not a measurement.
{"formula": "Nb5Ru6In", "space_group": "P2/m", "property": "relaxed structure and formation energy", "method": {"name": "r²SCAN", "program": "dft", "known_error": "On alloys and other crystals with few anions or none in our tests, it missed measured formation enthalpies by 0.05 eV per atom and volumes by 1.5% on average. Its competing phases and elements may have used any of our builds. Put on one zero, their energies agreed within 0.13 meV per atom in nine of ten, but about one magnetic run in fifty ended in another state."}, "notes": ["The hull is built from a list of measured and predicted phases of these elements, in the same method. Most of those were relaxed by a learned potential and then loosely by DFT, which in a few left the potential's cell as it was.", "In our tests the cohesive energies of 22 transition metals missed by 0.4 eV per atom on average, and a compound carries its elements' errors in proportion.", "The states at the Fermi level are averaged over about 0.1 eV.", "A label such as Nb1 counts that element's sites, in the structure's order.", "The formation energy is relative to bcc Nb, hcp Ru and tetragonal In.", "Our list of phases has no other structure of this formula, so none was compared."], "structure": {"cell": {"a": 4.552, "b": 6.178, "c": 6.974, "beta": 103.78}, "sites": [["Nb", "1a", 0, 0, 0], ["Nb", "2m", 0.3169, 0, 0.673], ["Nb", "2n", 0.3212, 0.5, 0.675], ["Ru", "2j", 0.5, 0.2456, 0], ["Ru", "4o", 0.1947, 0.2514, 0.3486], ["In", "1b", 0, 0.5, 0]], "relaxed_in": "r²SCAN", "before_relaxation": {"source": "a calculated one from the Alexandria database", "space_group": "P2/m", "cell": {"a": 4.592, "b": 6.202, "c": 7.029, "beta": 103.64}, "sites": [["Nb", "1a", 0, 0, 0], ["Nb", "2m", 0.3166, 0, 0.6723], ["Nb", "2n", 0.3192, 0.5, 0.6741], ["Ru", "2j", 0.5, 0.2457, 0], ["Ru", "4o", 0.1944, 0.2508, 0.3477], ["In", "1b", 0, 0.5, 0]]}}, "values": {"formation_energy_eV_per_atom": -0.265, "energy_above_hull_meV_per_atom": 64, "cohesive_energy_eV_per_atom": 6.29, "band_gap_eV": 0.0, "states_at_fermi_level_per_eV_per_atom": 0.82, "unenhanced_sommerfeld_coefficient_mJ_per_K2_per_mol_of_atoms": 1.93, "density_g_per_cm3": 10.34, "volume_Å3_per_atom": 15.87, "magnetic_order": "none", "dimensions_of_bonding": 3, "is_polar": false, "nearest_neighbours_Å": {"Nb–Ru": 2.69, "Ru–In": 2.77}, "neighbours": {"Nb1": "8 Ru (4 at 2.74 and 4 at 2.84 Å), 4 Nb (2 at 2.97 and 2 at 3.39 Å) and 2 In at 3.09 Å", "Nb2": "8 Ru at 2.69 to 2.77 Å and 6 Nb at 2.97 to 3.39 Å", "Nb3": "8 Ru (2 at 2.69, 4 at 2.72 and 2 at 2.78 Å), 1 In at 2.98 Å and 4 Nb (2 at 3.09, 1 at 3.24 and 1 at 3.33 Å)", "Ru1": "6 Nb (2 at 2.70, 2 at 2.72 and 2 at 2.74 Å), 2 In at 2.77 Å and 4 Ru (1 at 3.04, 2 at 3.07 and 1 at 3.14 Å)", "Ru2": "7 Nb at 2.69 to 2.84 Å, 1 In at 2.83 Å and 5 Ru (2 at 3.06, 2 at 3.07 and 1 at 3.11 Å)", "In": "8 Ru (4 at 2.77 and 4 at 2.83 Å) and 4 Nb (2 at 2.98 and 2 at 3.09 Å)"}, "lowest_mixture_of_other_formulas": [{"formula": "NbRu", "space_group": "Immm", "share_of_atoms": 0.667, "formation_energy_eV_per_atom": -0.309, "structure_is_by_analogy": true}, {"formula": "Ru2NbIn", "space_group": "Fm-3m", "share_of_atoms": 0.333, "formation_energy_eV_per_atom": -0.368, "structure_is_from": "the Materials Project"}], "energy_above_that_mixture_meV_per_atom": 64}, "notes_on_the_results": {"notes": ["DFT reaches this structure both by itself and after a learned potential has taken the relaxation's first steps. No distortion of lower symmetry was looked for, except any that an order of spins or orbitals brings, so the crystal may be unstable against one.", "No lower state came from starting with parallel or opposed spins. The first, coarse run had moments, which died in the relaxation."]}, "run_times": {"relaxation_and_ground_state": ["The learned potential PET-MAD, first guess at the structure, which DFT may not use (12 atoms): 13 s on 4 vCPUs (AMD EPYC).", "r²SCAN single point, 4 runs (12 atoms): from 19 s (180 k-points, light settings) to 30 s (48 k-points, spin-polarised) on 4 vCPUs (Intel Xeon), summing to 98 s.", "r²SCAN single point, 19 runs: from 7 s to 44 s (both of those: 12 atoms, 180 k-points, spin-polarised, light settings) on 16 vCPUs, summing to 6.0 min.", "r²SCAN relaxation, 3 runs (12 atoms): from 18 s (72 k-points, 6 steps) to 65 s (192 k-points, spin-polarised, 10 steps) on 16 vCPUs, summing to 1.9 min.", "r²SCAN single point with band energies (12 atoms, 270 k-points, bands at 348 k-points): 43 s on 16 vCPUs (AMD EPYC).", "Together these used 2.4 vCPU-hours."]}}